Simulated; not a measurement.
{"material": "amorphous Si₁₇Se₆₈.₁Te₁₄.₉", "family": "chalcogenide glasses", "design": {"Ge": 0, "As": 0, "Sb": 0, "Si": 17, "Ga": 0, "chalcogens": {"Se": 82, "Te": 18}}, "nominal_atomic_percent": {"Si": 17, "Se": 68.06, "Te": 14.94}, "method": "A learned potential (a NEP fitted to r²SCAN-D3) cooled 16 melts of about 400 atoms from 1400 K at 0.5 K/ps in LAMMPS. The melts were cooled under 0.1 GPa, which was then released. The densities and neighbours are the potential's, at 300 K, over the 16 that stayed amorphous. The mean coordination counts an atom's neighbours, which lie within 1.18 times the sum of the covalent radii. The neighbours are counted in the same way. The rest are means over small cells, which the potential quenched faster. r²SCAN-D3 in the DFT code relaxed the atoms without spin, in a cell whose volume the potential had set, and HSE06 was run on the result. A gap lies between a cell's highest filled and lowest empty levels at Γ. The gap without tail states leaves about four orbitals per hundred atoms out of each band. The formation energy is from the elements' crystals, with no correction. The quench is many orders of magnitude faster than any real melt's, and the glass has no hydrogen or pores, so a deposited film may be denser or lighter. This composition may crystallise or unmix when it is really melted. In tests r²SCAN-D3 lowered the potential's resting cells by 20 to 75 meV/atom, so the potential's structures are approximate.", "check_against_measurements": {"summary": "This method's density was compared with 44 bulk chalcogenide glasses. It was 5% low on average and 12% low at worst, and a change between any two was off by 4.4% (root mean square). Between like glasses of one series it did no better than keeping the volume of an atom constant. The error follows the composition, for a reason that is unchecked. Ge–As–Se glasses with at most 25% Ge and at least 60% Se were 6 to 10% too light and GeS₂ 12%, while selenides with 33 to 40% Ge were within 2%, glasses with Ga within about 3%, and tellurides 0 to 5% too light. The number density is the same quantity over the known mean mass, so it has the same errors. No deposited film was compared, and nor was any gap, formation energy or coordination number.", "properties": {"density": {"bar": "met", "least_change_taken_as_resolved": "13%"}, "number density": {"bar": "met", "least_change_taken_as_resolved": "13%"}}}, "density_g_per_cm3": {"mean": 3.91, "standard_error": 0.007}, "atoms_per_nm3": {"mean": 30.345, "standard_error": 0.057}, "mean_coordination": {"mean": 2.356, "standard_error": 0.002}, "formation_energy_ev_per_atom": {"mean": -0.169, "standard_error": 0.002}, "r2scan_gap_ev": {"mean": 1.052, "standard_error": 0.103}, "r2scan_gap_without_tail_states_ev": {"mean": 1.597, "standard_error": 0.028}, "hse06_gap_ev": {"mean": 1.577, "standard_error": 0.114}, "hse06_gap_without_tail_states_ev": {"mean": 2.159, "standard_error": 0.036}, "each_glass_density_g_per_cm3": [3.906, 3.899, 3.914, 3.91, 3.943, 3.913, 3.917, 3.903, 3.912, 3.965, 3.917, 3.88, 3.926, 3.833, 3.938, 3.882], "neighbours": {"Si": {"Se": {"number": 3.991, "distance_angstrom": 2.291}, "Te": {"number": 0.009, "distance_angstrom": 2.511}}, "Se": {"Si": {"number": 0.997, "distance_angstrom": 2.291}, "Se": {"number": 0.642, "distance_angstrom": 2.377}, "Te": {"number": 0.365, "distance_angstrom": 2.588}}, "Te": {"Si": {"number": 0.01, "distance_angstrom": 2.511}, "Se": {"number": 1.664, "distance_angstrom": 2.588}, "Te": {"number": 0.412, "distance_angstrom": 2.802}}}, "small_cells": {"asked": 6, "relaxed": 6, "with_hse06": 6, "whose_relaxation_ended_early": 0, "with_crystalline_order": 0}, "run_times": ["a learned potential's quench at 0.5 K/ps in LAMMPS, 4 melts to a run, 4 runs (400 to 401 atoms): 5,250 to 6,535 s each on 4 vCPUs (AMD EPYC).", "a learned potential's quench of 6 small cells in LAMMPS (81 atoms): 289 s on 4 vCPUs (AMD EPYC).", "r²SCAN-D3 relaxation, 6 runs (79 to 81 atoms): 166 to 1,282 s each on 16 vCPUs (AMD EPYC, Intel Xeon).", "r²SCAN-D3 single point, 6 runs (79 to 81 atoms): 9 to 15 s each on 16 vCPUs (AMD EPYC).", "HSE06 single point, 6 runs (79 to 81 atoms): 33 to 86 s each on 16 vCPUs (AMD EPYC, Intel Xeon)."]}